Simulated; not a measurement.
{"formula": "Ni3MoTe4", "space_group": "P-43m", "property": "Bader charges", "method": {"name": "r²SCAN, with Bader's analysis of the density", "program": "our DFT code", "known_error": "In our tests on over 100 crystals, our DFT code's and VASP's mean charges of an element differed by 0.01 e in the median, and by about 0.3 e at most, in perchlorates, where our DFT code's match a calculation with all the electrons."}, "notes": ["A Bader charge is not an oxidation state: in a salt it's usually smaller, and in an alloy it also counts how the atoms share the space.", "Our own script averages the atoms' charges, and gives any maximum of the density on a bond between two like atoms of a non-metal or metalloid to those atoms.", "Electrons between the atoms, as in an electride, count as an atom's unless the density has a maximum there.", "The values leave out spin–orbit coupling."], "caution": "The crystal's structure or ground state is in some doubt; see the notes after the results.", "structure": {"cell": {"a": 5.742}, "sites": [["Ni", "3c", 0, 0.5, 0.5], ["Mo", "1b", 0.5, 0.5, 0.5], ["Te", "4e", 0.2405, 0.2405, 0.2405]], "relaxed_in": "r²SCAN", "starting_structure": "a calculated one, made by putting other elements into a structure from the Materials Project or the Crystallography Open Database and relaxing it with the learned potential PET-OMat"}, "values": {"mean_charges_e": {"Ni": 0.04, "Mo": 0.72, "Te": -0.21}, "mean_basin_volumes_Å3": {"Ni": 15.2, "Mo": 16.5, "Te": 31.8}}, "ground_state": {"method": "r²SCAN", "program": "our DFT code", "energy_above_hull_meV_per_atom": 42, "magnetic_order": "ferromagnetic"}, "notes_on_the_results": {"notes": ["The remaining notes are on the crystal's structure and ground state.", "DFT often gives a metal weak moments that the real one lacks, so this one's may not be real."]}, "run_times": {"this_property": ["Our DFT code, r²SCAN single point with Bader charges (8 atoms, 432 k-points, spin-polarised): 73 s on 4 vCPUs (AMD EPYC)."]}}